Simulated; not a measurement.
{"formula": "LaRh6Ga12", "space_group": "R-3m", "property": "plasma frequency and Fermi velocity", "method": {"name": "r²SCAN", "program": "The DFT code and BoltzTraP2 26.3.1", "known_error": "In our tests on 28 metals, its plasma frequencies missed the measured ones by 13% in the median and were mostly too high, most of all in the magnets Fe and FeSn, at 1.7 and 2.6 times the measured."}, "notes": ["BoltzTraP2 interpolated the bands from 1335 irreducible k-points. The sums over the Fermi surface are at 300 K, without spin–orbit coupling. The plasma frequency is Drude's, unscreened. All electrons are taken to have one mean free path λ, which isn't calculated. Correlations that make electrons heavier are left out."], "structure": {"cell": {"a": 11.319, "c": 8.556}, "sites": [["La", "3a", 0, 0, 0], ["Rh", "18h", 0.139, 0.861, 0.5875], ["Ga", "18g", 0.3838, 0, 0.5], ["Ga", "18h", 0.0923, 0.9077, 0.3176]], "relaxed_in": "r²SCAN", "starting_structure": "a calculated one from the Alexandria database"}, "values": {"plasma_frequency_eV": 3.07, "rms_fermi_velocity_1e5_m_per_s": 4.89, "resistivity_times_mean_free_path_1e-16_ohm_m2": 27.1, "lowest_plasma_frequency_eV": 2.71, "highest_plasma_frequency_eV": 3.23, "resistivity_times_mean_free_path_along_best_axis_1e-16_ohm_m2": 25.3, "resistivity_times_mean_free_path_along_worst_axis_1e-16_ohm_m2": 31.5}, "ground_state": {"method": "r²SCAN", "program": "dft", "energy_above_hull_meV_per_atom": 66, "magnetic_order": "none"}, "notes_on_the_results": {"notes": ["The plasma frequency is 3.23 eV in the ab plane and 2.71 along c, with a root mean square of 3.07. On their own k-mesh, these sums have 0.25 states per eV and atom at the Fermi level.", "The resistivity times λ is 25.3 × 10⁻¹⁶ Ω m² in the ab plane and 31.5 along c, with a harmonic mean of 27.1."]}, "run_times": {"this_property": ["r²SCAN single point with band energies, 10 runs (19 atoms, 175 k-points): from 14 s (bands at 34 k-points) to 2.5 min (bands at 668 k-points) on 16 vCPUs (Intel Xeon), summing to 13 min.", "BoltzTraP2, band interpolation and Boltzmann transport, 5 runs (19 atoms, 6 bands): from 3 s (34 irreducible k-points) to 12 s (1,335 irreducible k-points) on 4 vCPUs (AMD EPYC), summing to 26 s.", "Together these used 3.5 vCPU-hours."]}}